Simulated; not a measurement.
{"series": "Ions by the loss of Cp from ZrCpClₙ, in the gas", "what_changes": "the number of Cl ligands, n", "about": "These values are gathered from the members' own records, and the series may have further members that aren't given here. A pair of members is compared in the methods that have both. The methods disagree on it if two put it in opposite orders, each by more than any stated margin, and it's otherwise too close to tell if one is within that margin. Signs are counted likewise. A percentage is null where the mean size is within the margin. Agreement between methods doesn't show that they're right.", "quantities": [{"quantity": "the threshold at 0 K of dissociative attachment, with the electron on what is lost, in eV", "methods_and_checks": ["A threshold is the least energy that an electron has to bring for the parts at rest, with no barrier or resonance calculated, and a negative one means that the step gives out energy. Single points in PySCF, in a triple-zeta basis with diffuse functions (quadruple zeta for CCSD(T)), on ωB97X-D3(BJ) structures, with a shared spin–orbit shift and, unless the value is vertical, zero-point energy. A member may never have been made. Each ion has the lowest form that any start reached. Other isomers weren't searched for, and may lie lower. Thresholds of attachment aren't checked against measurements."], "members": [{"member": "e⁻ + ZrCp → Zr + Cp⁻", "note": "The doublet of ZrCp lies too close to its quartet to be sure of its spin. One determinant may give only part of the spin–orbit lowering of the free Zr, so thresholds that produce it may be too high.", "ωB97M-V": 2.2, "PBE0-D3(BJ)": 2.71, "r²SCAN-D4": 2.6, "B2GP-PLYP-D3(BJ)": 2.26, "CCSD(T)": 2.22}, {"member": "e⁻ + ZrCpCl → ZrCl + Cp⁻", "note": "The doublet of ZrCl lies too close to its quartet to be sure of its spin.", "ωB97M-V": 3.2, "PBE0-D3(BJ)": 3.18, "r²SCAN-D4": 3.06, "B2GP-PLYP-D3(BJ)": 3.38, "CCSD(T)": 3.4}, {"member": "e⁻ + ZrCpCl2 → ZrCl2 + Cp⁻", "ωB97M-V": 3.02, "PBE0-D3(BJ)": 2.97, "r²SCAN-D4": 2.89, "B2GP-PLYP-D3(BJ)": 3.1, "CCSD(T)": 3.1}, {"member": "e⁻ + ZrCpCl3 → ZrCl3 + Cp⁻", "ωB97M-V": 2.44, "PBE0-D3(BJ)": 2.44, "r²SCAN-D4": 2.35, "B2GP-PLYP-D3(BJ)": 2.6}], "agreement": {"margin": 0.05, "all methods": {"on_each_member's_sign": {"agree": 4, "disagree": 0}, "on_each_pair's_order": {"agree": 5, "disagree": 1}}, "PBE0-D3(BJ) against ωB97M-V": {"on_each_member's_sign": {"agree": 4, "disagree": 0}, "on_each_pair's_order": {"agree": 5, "disagree": 1}, "mean_difference": 0.11, "mean_absolute_difference_as_percent_of_the_mean_size": 5.3, "mean_absolute_difference_in_changes_between_members_as_percent_of_their_mean_size": 47.5}, "r²SCAN-D4 against ωB97M-V": {"on_each_member's_sign": {"agree": 4, "disagree": 0}, "on_each_pair's_order": {"agree": 5, "disagree": 1}, "mean_difference": 0.01, "mean_absolute_difference_as_percent_of_the_mean_size": 7.0, "mean_absolute_difference_in_changes_between_members_as_percent_of_their_mean_size": 46.4}, "B2GP-PLYP-D3(BJ) against ωB97M-V": {"on_each_member's_sign": {"agree": 4, "disagree": 0}, "on_each_pair's_order": {"agree": 6, "disagree": 0}, "mean_difference": 0.12, "mean_absolute_difference_as_percent_of_the_mean_size": 4.4, "mean_absolute_difference_in_changes_between_members_as_percent_of_their_mean_size": 12.3}, "CCSD(T) against ωB97M-V": {"on_each_member's_sign": {"agree": 3, "disagree": 0}, "on_each_pair's_order": {"agree": 3, "disagree": 0}, "mean_difference": 0.1, "mean_absolute_difference_as_percent_of_the_mean_size": 3.6, "mean_absolute_difference_in_changes_between_members_as_percent_of_their_mean_size": 18.0}}}, {"quantity": "the threshold at 0 K of dissociative ionisation, in eV", "methods_and_checks": ["A threshold is the least energy that an electron has to bring for the parts at rest, with no barrier or resonance calculated, and a negative one means that the step gives out energy. Single points in PySCF, in a triple-zeta basis with diffuse functions (quadruple zeta for CCSD(T)), on ωB97X-D3(BJ) structures, with a shared spin–orbit shift and, unless the value is vertical, zero-point energy. A member may never have been made. Each ion has the lowest form that any start reached. Other isomers weren't searched for, and may lie lower. The check that follows covers only the members that are marked as within it. On 16 measured thresholds of dissociative ionisation (of halomethanes, three hydrides and three carbonyls), ωB97M-V is off by a mean of 0.25 eV (2.1%), which passes the limit of 3% that was set beforehand, as do its trends."], "members": [{"member": "e⁻ + ZrCp → Zr⁺ + Cp + 2 e⁻", "note": "The doublet of ZrCp lies too close to its quartet to be sure of its spin. One determinant may give only part of the spin–orbit lowering of the free Zr⁺, so thresholds that produce it may be too high.", "ωB97M-V": 10.54, "PBE0-D3(BJ)": 10.77, "r²SCAN-D4": 10.65, "B2GP-PLYP-D3(BJ)": 10.61, "CCSD(T)": 10.66}, {"member": "e⁻ + ZrCpCl → ZrCl⁺ + Cp + 2 e⁻", "ωB97M-V": 11.5, "PBE0-D3(BJ)": 11.53, "r²SCAN-D4": 11.42, "B2GP-PLYP-D3(BJ)": 11.67, "CCSD(T)": 11.69}, {"member": "e⁻ + ZrCpCl2 → ZrCl2⁺ + Cp + 2 e⁻", "ωB97M-V": 12.0, "PBE0-D3(BJ)": 11.93, "r²SCAN-D4": 11.78, "B2GP-PLYP-D3(BJ)": 12.17, "CCSD(T)": 12.17}, {"member": "e⁻ + ZrCpCl3 → ZrCl3⁺ + Cp + 2 e⁻", "ωB97M-V": 12.11, "PBE0-D3(BJ)": 11.99, "r²SCAN-D4": 11.81, "B2GP-PLYP-D3(BJ)": 12.27}], "agreement": {"margin": 0.05, "all methods": {"on_each_member's_sign": {"agree": 4, "disagree": 0}, "on_each_pair's_order": {"agree": 5, "disagree": 0, "too_close_to_tell": 1}}, "PBE0-D3(BJ) against ωB97M-V": {"on_each_member's_sign": {"agree": 4, "disagree": 0}, "on_each_pair's_order": {"agree": 6, "disagree": 0}, "mean_difference": 0.0175, "mean_absolute_difference_as_percent_of_the_mean_size": 1.0, "mean_absolute_difference_in_changes_between_members_as_percent_of_their_mean_size": 22.1}, "r²SCAN-D4 against ωB97M-V": {"on_each_member's_sign": {"agree": 4, "disagree": 0}, "on_each_pair's_order": {"agree": 5, "disagree": 0, "too_close_to_tell": 1}, "mean_difference": -0.122, "mean_absolute_difference_as_percent_of_the_mean_size": 1.5, "mean_absolute_difference_in_changes_between_members_as_percent_of_their_mean_size": 26.3}, "B2GP-PLYP-D3(BJ) against ωB97M-V": {"on_each_member's_sign": {"agree": 4, "disagree": 0}, "on_each_pair's_order": {"agree": 6, "disagree": 0}, "mean_difference": 0.143, "mean_absolute_difference_as_percent_of_the_mean_size": 1.2, "mean_absolute_difference_in_changes_between_members_as_percent_of_their_mean_size": 6.0}, "CCSD(T) against ωB97M-V": {"on_each_member's_sign": {"agree": 3, "disagree": 0}, "on_each_pair's_order": {"agree": 3, "disagree": 0}, "mean_difference": 0.16, "mean_absolute_difference_as_percent_of_the_mean_size": 1.4, "mean_absolute_difference_in_changes_between_members_as_percent_of_their_mean_size": 4.8}}}, {"quantity": "the threshold at 0 K of dissociative attachment, with the electron on what remains, in eV", "methods_and_checks": ["A threshold is the least energy that an electron has to bring for the parts at rest, with no barrier or resonance calculated, and a negative one means that the step gives out energy. Single points in PySCF, in a triple-zeta basis with diffuse functions (quadruple zeta for CCSD(T)), on ωB97X-D3(BJ) structures, with a shared spin–orbit shift and, unless the value is vertical, zero-point energy. A member may never have been made. Each ion has the lowest form that any start reached. Other isomers weren't searched for, and may lie lower. Thresholds of attachment aren't checked against measurements."], "members": [{"member": "e⁻ + ZrCp → Zr⁻ + Cp", "note": "The doublet of ZrCp lies too close to its quartet to be sure of its spin. One determinant may give only part of the spin–orbit lowering of the free Zr⁻, so thresholds that produce it may be too high.", "ωB97M-V": 3.69, "PBE0-D3(BJ)": 3.84, "r²SCAN-D4": 3.62, "B2GP-PLYP-D3(BJ)": 3.9, "CCSD(T)": 3.72}, {"member": "e⁻ + ZrCpCl → ZrCl⁻ + Cp", "note": "In the reference determinant of B2GP-PLYP-D3(BJ), ZrCl⁻ is a mixture of spins (⟨S²⟩ is 2.22, against 2.00 for a pure triplet), which makes B2GP-PLYP-D3(BJ) less sure.", "ωB97M-V": 3.85, "PBE0-D3(BJ)": 3.96, "r²SCAN-D4": 3.85, "B2GP-PLYP-D3(BJ)": 4.14, "CCSD(T)": 3.92}, {"member": "e⁻ + ZrCpCl2 → ZrCl2⁻ + Cp", "ωB97M-V": 3.24, "PBE0-D3(BJ)": 3.44, "r²SCAN-D4": 3.25, "B2GP-PLYP-D3(BJ)": 3.47, "CCSD(T)": 3.33}, {"member": "e⁻ + ZrCpCl3 → ZrCl3⁻ + Cp", "note": "The methods disagree on the spin of ZrCl3⁻: the triplet is lower in PBE0-D3(BJ), by up to 0.02 eV. The relaxed ZrCl3⁻ is taken as the singlet in every method. In the reference determinant of B2GP-PLYP-D3(BJ), ZrCl3⁻ is a mixture of spins (⟨S²⟩ is 0.62, against 0.00 for a pure singlet), which makes B2GP-PLYP-D3(BJ) less sure.", "ωB97M-V": 2.81, "PBE0-D3(BJ)": 2.89, "r²SCAN-D4": 2.75, "B2GP-PLYP-D3(BJ)": 3.14}], "agreement": {"margin": 0.05, "all methods": {"on_each_member's_sign": {"agree": 4, "disagree": 0}, "on_each_pair's_order": {"agree": 6, "disagree": 0}}, "PBE0-D3(BJ) against ωB97M-V": {"on_each_member's_sign": {"agree": 4, "disagree": 0}, "on_each_pair's_order": {"agree": 6, "disagree": 0}, "mean_difference": 0.135, "mean_absolute_difference_as_percent_of_the_mean_size": 4.0, "mean_absolute_difference_in_changes_between_members_as_percent_of_their_mean_size": 11.2}, "r²SCAN-D4 against ωB97M-V": {"on_each_member's_sign": {"agree": 4, "disagree": 0}, "on_each_pair's_order": {"agree": 6, "disagree": 0}, "mean_difference": -0.03, "mean_absolute_difference_as_percent_of_the_mean_size": 1.0, "mean_absolute_difference_in_changes_between_members_as_percent_of_their_mean_size": 8.4}, "B2GP-PLYP-D3(BJ) against ωB97M-V": {"on_each_member's_sign": {"agree": 4, "disagree": 0}, "on_each_pair's_order": {"agree": 6, "disagree": 0}, "mean_difference": 0.265, "mean_absolute_difference_as_percent_of_the_mean_size": 7.8, "mean_absolute_difference_in_changes_between_members_as_percent_of_their_mean_size": 11.8}, "CCSD(T) against ωB97M-V": {"on_each_member's_sign": {"agree": 3, "disagree": 0}, "on_each_pair's_order": {"agree": 3, "disagree": 0}, "mean_difference": 0.0633, "mean_absolute_difference_as_percent_of_the_mean_size": 1.8, "mean_absolute_difference_in_changes_between_members_as_percent_of_their_mean_size": 9.8}}}]}